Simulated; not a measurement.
{"formula": "FeIr2", "space_group": "C2/m", "property": "magnetocrystalline anisotropy and orbital moments", "method": {"name": "r²SCAN with spin–orbit coupling, in the projected form, by second variation, summed by tetrahedra", "program": "dft", "known_error": "On 20 ferromagnetic metals in our tests, given their measured structures and orders, it had the measured easy direction for 16 and the anisotropy constant within a factor of two for 10, but another order can reverse its sign. r²SCAN has no unique form for spins that can tilt. On 60 random magnets with small cells, in the DFT code but with smearing, older PAW data and coarser k-meshes, the spin–orbit part in its multicollinear form, which we trust less, differed from the projected form's by a median of 21%, and had the other sign for 6. In the projected form, second variation came within 10% of self-consistent runs for 56 of the 58 of those that had both."}, "notes": ["With so heavy an element, second variation can be a third off a self-consistent result.", "The anisotropy is for 0 K, and includes the dipolar energy. We haven't tested the orbital moments against measurements.", "An element's sites are numbered as they come in the structure.", "The remaining notes are on the crystal's structure and ground state.", "r²SCAN puts the magnetic metals Cr, Fe and Co too low in energy beside many of their compounds, so one that has been made can seem unstable, most of all where that element is among its competing phases.", "r²SCAN can give a metal moments that are too large, or that the real one lacks, and can choose the wrong order."], "structure": {"cell": {"a": 9.765, "b": 2.714, "c": 6.364, "beta": 104.94}, "sites": [["Fe", "4i", 0.032, 0, 0.3036], ["Ir", "4i", 0.31, 0, 0.3669], ["Ir", "4i", 0.3624, 0, 0.9753]], "relaxed_in": "r²SCAN", "starting_structure": "a calculated one from the Alexandria database"}, "values": {"anisotropy_constant_MJ_per_m3": 4.58, "anisotropy_energy_meV_per_magnetic_atom": 1.2, "easy_axis": "b", "hard_axis": "[0.23 0 1]", "direction_is_clear_of_the_k_point_error": true, "orbital_moments_μB": {"spins along b": {"Fe": 0.092, "Ir1": -0.008, "Ir2": -0.048}, "spins along [1 0 −0.16]": {"Fe": 0.11, "Ir1": 0.01, "Ir2": -0.009}}}, "ground_state": {"method": "r²SCAN", "program": "dft", "energy_above_hull_meV_per_atom": 50, "magnetic_order": "antiferromagnetic"}, "notes_on_the_results": {"notes": ["In the calculated order, spins are parallel out to 2.71 Å, and opposed in all of the Fe–Fe pairs at 2.73 Å and in none at 3.75 Å. The real crystal's pattern can be another.", "Spin–orbit coupling is added to the collinear state by second variation. In r²SCAN the spin moments within atomic spheres are Fe ±3.12, Ir1 ±0.09, Ir2 ±0.05 μB.", "The easiest direction is b. Spins along [1 0 −0.16] cost 1.16 meV per magnetic atom more, and along [0.23 0 1], the hardest, 2.00. The barrier between the first two is K = 4.58 MJ/m³, to within about 0.32 from the k-points and how they are summed.", "In meV per magnetic atom, the energy along [1 0 −0.16] less that along b is made of +1.23 from spin–orbit coupling in second variation with smearing, −0.16 from removing the smearing and +0.10 from the dipolar fields between the atoms (without a sample's shape). Half the change in each element's spin–orbit energy is Fe +0.22, Ir +0.39. That splits what two elements cause together equally between them, and would add up to the first part if second order were exact. Here the shares add up to +0.60, which is far from it, so they are at best a rough guide to which element causes the anisotropy.", "Orbital moments are means over a site's atoms, projected on orthogonalised (Löwdin) atomic orbitals, in second variation, and positive where parallel to the atom's spin.", "The dipolar part is summed over the spin density of the run without spin–orbit coupling. It leaves out each atom's field on itself, taking an atom to be all the points that lie nearest to it.", "In its projected form, r²SCAN sees the spin density only along the direction that is being tested, so a tilt of the spins away from that direction has no exchange field.", "The finest k-mesh has 6,480 points. The directions' energies are summed on it by tetrahedra, which have no smearing but converge more slowly with the k-mesh. The density, the spin and orbital moments and the elements' shares have a Gaussian smearing of 0.1 eV. The PAW data and the cutoff, of 627 eV, are the defaults of the DFT code."]}, "run_times": {"this_property": ["r²SCAN single point (12 atoms, 240 k-points, spin-polarised): 63 s on 8 vCPUs (Intel Xeon).", "NumPy and SciPy, dipolar sum over the spin density: 9 s on 8 vCPUs (Intel Xeon).", "r²SCAN single point with force-theorem magnetic anisotropy, continued from the converged state, 2 runs (12 atoms, 240 k-points, spin-polarised): 13 min (1,920-point k-mesh for the non-self-consistent bands) and 31 min (6,480-point k-mesh for the non-self-consistent bands) on 8 vCPUs (Intel Xeon).", "Together these used 6.1 vCPU-hours."]}}